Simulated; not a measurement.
{"property": "hyperfine couplings of a paramagnetic defect, as ESR and ENDOR would see them", "host": "wurtzite GaN", "formula": "GaN", "defect": "Al on a site of Ga next to Cd on a site of Ga", "symbol": "Al_Ga–Cd_Ga", "charge": 0, "spin_S": "1/2", "method": "Every coupling is calculated by DFT, and not measured, in the plane-wave PAW program VASP 6.6.1 (a patched build), with the tensors as in Szász, Hornos, Marsman and Gali (Phys. Rev. B 88, 075202). Each is under its method's name: the screened hybrid HSE06; DD-PBE0, an unscreened hybrid with a share of 1/ε∞ = 0.184 of exact exchange (with ε∞ from r²SCAN in our DFT code); the meta-GGA r²SCAN; or the GGA PBEsol. With less exact exchange a trapped carrier tends to spread further. The cell has 156 sites, on r²SCAN's lattice from our DFT code, with the Γ point alone, a cutoff of 405 eV and the PAW files Al_GW, Cd_GW, Ga_d_GW and N. The starting structure and the spin came from an earlier search over sites, shapes and spins, in r²SCAN and HSE06 in our DFT code. HSE06 relaxed it at that spin, aiming at forces under 0.05 eV/Å. Each method was then made self-consistent at that one structure and spin, from HSE06's orbitals. To show the one k-point's error, which is probably smaller in the hybrids, PBEsol was also run on a 2×2×2 Monkhorst–Pack mesh. The contact term includes VASP's perturbative term for the core's polarisation at N, which VASP finds with a GGA's potential in every method. It leaves out the frozen core's polarisation at Al, Cd and Ga. The calculation is scalar-relativistic, with no spin–orbit coupling, and so has no g shift and no orbital term. It has no vibrations either. Nuclear spins, moments and abundances are from EasySpin's table, after Stone (IAEA INDC(NDS)-0658 and 0650).", "lab_check": "For nuclei other than transition-metal guests' own, the method passed its check against 73 measured couplings of 45 centres: HSE06's median error in a coupling's size was 7%, with 65 within 30%. DD-PBE0's was 7%, r²SCAN's 10% and PBEsol's 19%. HSE06's median error in 16 measured quadrupole couplings' sizes was 8%, and 58 of 71 centres had the point group of their source's model. Signs weren't checked, and many of the measured values were read from abstracts or from others' tables. Another 8 measured centres have no finished calculation.", "known_error": "In tests in HSE06 on a few centres, the largest coupling of the atom with the most spin changed by up to 7% in a cell twice as large (5 centres, in SiC, AlN, Si₃N₄ and HfO₂), by up to 3% with a higher cutoff and finer grids (9 centres), and by under 1% when relaxed further (10). In the first two of those tests, weaker couplings changed by up to 11% and 6%. All of those were at the Γ point. For five more centres in smaller cells of InGaZnO₄, In₂O₃ and ZnO, three of them at a mean-value point, the higher cutoff and finer grids changed none by over 4%. In narrower gaps the spin reaches further, and the errors are larger: for Se⁺ in Si, in PBEsol, 512 sites on a mesh changed the nearest Si's coupling by about 20%, and a weaker one by over a factor of two. Each PAW file was tested on a few small radicals or free ions, against all-electron X2C in PySCF in the same functional, with the coupling's operator by our own code. Each isotope below has VASP's error in a for the worst test with s-like spin, and for the worst with pure p or d spin, whose a comes from polarisation alone, where there was such a test. Those errors are percentages of the all-electron HSE06 value, and a positive one lies on the side away from zero. With p or d spin, much of r²SCAN's and PBEsol's difference from HSE06 in a is this error in the core's treatment, so b and the atoms' spins compare the functionals more fairly. The field gradients weren't tested in that way. Quadrupole couplings of B, Zn, Ga, Ge and In may be somewhat off. Searching 61 defects again, with three times the random moves, found a lower state at 7 of their 183 stable charges (4%).", "definitions": "Couplings are for H = S·A·I, with the state's whole spin S, and include the sign of the isotope's magnetic moment. The isotropic part a is the contact term. The axial part b is half of the dipolar principal value of largest size, so an axial tensor has a + 2b along its axis and a − b across it. At g = 2, 28.0 MHz splits a line by 1 mT. Vzz is the electric field gradient's principal value of largest size, and η is |Vxx − Vyy|/|Vzz|. In the methods other than HSE06, b and Vzz are from the principal values whose axes lie nearest to HSE06's. An atom's spin is the net spin, in electrons, of all the space that is nearer to it than to any other atom, so a vacancy's is shared among its neighbours. The parts by angular momentum are those within its PAW sphere, which misses much of a diffuse orbital and can take in some of a neighbour's. Places are in Å from the defect's middle. They and the axes are in the Cartesian frame of the primitive cell below. A small v is a vacancy.", "notes": ["In PBEsol on the mesh a level is partly filled, or a filled one lies above an empty one, so there the state isn't a gapped ground state at this spin.", "The quadrupole coupling of Al may be somewhat too small, through its PAW file."], "structure_in_HSE06": {"in_words": "One Al lies on a 4-fold site of Ga, with 4 N at 1.85 to 1.91 Å. One Cd lies on a 4-fold site of Ga, with 4 N at 2.14 to 2.26 Å. Those two atoms are 3.23 Å apart.", "atoms_as_element_x_y_z_spin": ["Al -0.83 -0.48 1.30 0.00", "Cd 0.83 0.48 -1.30 0.04", "N 0.72 0.42 0.85 0.05", "N -0.84 -0.48 3.20 0.00", "N -0.82 -2.26 0.64 0.00", "N -2.37 0.43 0.64 0.00", "N 0.76 2.48 -2.06 0.05", "N 2.53 -0.58 -2.06 0.05", "N -1.02 -0.59 -2.07 0.58"]}, "spin_on_all_atoms_by_element": {"HSE06": {"Al": 0.0, "Cd": 0.04, "Ga": -0.02, "N": 0.98}, "DD-PBE0": {"Al": 0.0, "Cd": 0.04, "Ga": -0.02, "N": 0.98}, "r²SCAN": {"Al": 0.0, "Cd": 0.04, "Ga": -0.03, "N": 0.99}, "PBEsol": {"Al": 0.0, "Cd": 0.03, "Ga": 0.01, "N": 0.96}, "PBEsol on the mesh": {"Al": 0.0, "Cd": 0.04, "Ga": 0.01, "N": 0.94}}, "isotopes": {"¹¹¹Cd": {"I": "1/2", "γ/2π_MHz/T": -9.069, "natural_abundance_percent": 12.8, "tests_on_radicals": {"with s-like spin": {"all_electron_a_in_HSE06_MHz": -3658, "VASP's_error_percent": {"HSE06": -2, "r²SCAN": -4, "PBEsol": 2}}, "VASP's_error_in_b_in_HSE06_percent": 3}}, "²⁷Al": {"I": "5/2", "γ/2π_MHz/T": 11.103, "Q_barn": 0.1466, "natural_abundance_percent": 100.0, "tests_on_radicals": {"with s-like spin": {"all_electron_a_in_HSE06_MHz": 640, "VASP's_error_percent": {"HSE06": -1, "r²SCAN": -5, "PBEsol": 0}}, "with pure p spin": {"all_electron_a_in_HSE06_MHz": -118, "VASP's_error_percent": {"HSE06": 4, "r²SCAN": 11, "PBEsol": -4}}, "VASP's_error_in_b_in_HSE06_percent": 0}}, "⁶⁹Ga": {"I": "3/2", "γ/2π_MHz/T": 10.248, "Q_barn": 0.171, "natural_abundance_percent": 60.108, "tests_on_radicals": {"with s-like spin": {"all_electron_a_in_HSE06_MHz": 1783, "VASP's_error_percent": {"HSE06": -1, "r²SCAN": -3, "PBEsol": 0}}, "with pure p spin": {"all_electron_a_in_HSE06_MHz": -310, "VASP's_error_percent": {"HSE06": 22, "r²SCAN": 31, "PBEsol": 5}}, "VASP's_error_in_b_in_HSE06_percent": -2}}, "¹⁴N": {"I": "1", "γ/2π_MHz/T": 3.078, "Q_barn": 0.02044, "natural_abundance_percent": 99.632, "tests_on_radicals": {"with s-like spin": {"all_electron_a_in_HSE06_MHz": 127, "VASP's_error_percent": {"HSE06": 2, "r²SCAN": 13, "PBEsol": 5}}, "with pure p spin": {"all_electron_a_in_HSE06_MHz": 26.2, "VASP's_error_percent": {"HSE06": 6, "r²SCAN": 67, "PBEsol": 22}}, "VASP's_error_in_b_in_HSE06_percent": 3}}}, "about_the_shells": "No symmetry was imposed on the runs. The approximate point group has those of the crystal's operations that keep the nearby atoms within 0.07 Å (0.2 Å in a flexible network, if its bonds match), and the main spins and their couplings within 15%, in HSE06 or on a mesh if one was run. Spins and tensors are averaged over it, since the supercell and its k-point often have less symmetry than the defect. Where they split like nuclei by more than that, the group found is too low. A shell is the nuclei of one element that lie about as far from the defect's middle and whose principal values match within about 5% of the largest, by symmetry or by chance. Its values are their mean, and its place, neighbours and axis are those of one of them. Only the defect's own atoms, those with the most spin and the most strongly coupled are given, and none that lies nearly as close to the defect's image in the next cell. The values are for one frozen structure, whose spin can be gathered on fewer atoms than ESR finds. A real centre that hops or tunnels between like distortions shows their average, and one on another of the host's sites may differ.", "approximate_point_group": "Cs", "shells": [{"nucleus": "¹¹¹Cd", "count": 1, "role": "the defect's own", "place_Å": "0.83 0.48 -1.30", "from_the_nearest_atom_with_the_most_spin_Å": 2.26, "neighbours": "4 N at 2.14 to 2.26 Å", "spin_on_each_atom": {"HSE06": 0.043, "DD-PBE0": 0.042, "r²SCAN": 0.035, "PBEsol": 0.034, "PBEsol on the mesh": 0.041}, "spin_in_its_sphere_in_HSE06": {"s": -0.016, "p": 0.024, "d": 0.041, "f": 0.003}, "isotropic_a_MHz": {"HSE06": 419, "DD-PBE0": 365, "r²SCAN": 262, "PBEsol": 128, "PBEsol on the mesh": 148}, "axial_b_MHz": {"HSE06": -48.2, "DD-PBE0": -44.5, "r²SCAN": -33.9, "PBEsol": -27.7, "PBEsol on the mesh": -29.9}, "principal_values_in_HSE06_MHz": [468, 467, 323], "axis_of_b_in_HSE06": "0.81 0.47 0.34"}, {"nucleus": "²⁷Al", "count": 1, "role": "the defect's own", "place_Å": "-0.83 -0.48 1.30", "from_the_nearest_atom_with_the_most_spin_Å": 3.38, "neighbours": "4 N at 1.85 to 1.91 Å", "spin_on_each_atom": {"HSE06": -0.001, "DD-PBE0": -0.001, "r²SCAN": 0.0, "PBEsol": 0.001, "PBEsol on the mesh": 0.001}, "isotropic_a_MHz": {"HSE06": -2.22, "DD-PBE0": -2.34, "r²SCAN": -2.36, "PBEsol": -1.8, "PBEsol on the mesh": -1.64}, "axial_b_MHz": {"HSE06": -0.3, "DD-PBE0": -0.31, "r²SCAN": -0.28, "PBEsol": -0.28, "PBEsol on the mesh": -0.29}, "principal_values_in_HSE06_MHz": [-2.83, -2.13, -1.71], "axis_of_b_in_HSE06": "-0.50 0.87 0.00", "quadrupole_coupling_eQVzz/h_MHz": {"HSE06": -2.94, "DD-PBE0": -2.93, "r²SCAN": -2.92, "PBEsol": -2.98, "PBEsol on the mesh": -2.92}, "η_in_HSE06": 0.43}, {"nucleus": "⁶⁹Ga", "count": 2, "place_Å": "-0.81 -2.36 -1.31", "from_the_nearest_atom_with_the_most_spin_Å": 1.94, "neighbours": "4 N at 1.93 to 1.95 Å", "spin_on_each_atom": {"HSE06": -0.006, "DD-PBE0": -0.005, "r²SCAN": -0.004, "PBEsol": 0.0, "PBEsol on the mesh": 0.0}, "spin_in_its_sphere_in_HSE06": {"s": -0.005, "p": -0.009, "d": 0.008}, "isotropic_a_MHz": {"HSE06": -93.7, "DD-PBE0": -85.4, "r²SCAN": -77.4, "PBEsol": -47.0, "PBEsol on the mesh": -50.0}, "axial_b_MHz": {"HSE06": 1.41, "DD-PBE0": 1.66, "r²SCAN": 1.77, "PBEsol": 1.89, "PBEsol on the mesh": 1.86}, "principal_values_in_HSE06_MHz": [-95.3, -94.9, -90.9], "axis_of_b_in_HSE06": "0.53 0.85 0.05", "quadrupole_coupling_eQVzz/h_MHz": {"HSE06": 11.8, "DD-PBE0": 10.7, "r²SCAN": 8.64, "PBEsol": 7.38, "PBEsol on the mesh": 7.68}, "η_in_HSE06": 0.28}, {"nucleus": "⁶⁹Ga", "count": 1, "place_Å": "-0.82 -0.47 -4.01", "from_the_nearest_atom_with_the_most_spin_Å": 1.95, "neighbours": "4 N at 1.94 to 1.95 Å", "spin_on_each_atom": {"HSE06": -0.004, "DD-PBE0": -0.004, "r²SCAN": -0.003, "PBEsol": 0.0, "PBEsol on the mesh": 0.0}, "spin_in_its_sphere_in_HSE06": {"s": -0.005, "p": -0.009, "d": 0.009}, "isotropic_a_MHz": {"HSE06": -86.6, "DD-PBE0": -79.8, "r²SCAN": -73.5, "PBEsol": -44.1, "PBEsol on the mesh": -47.1}, "axial_b_MHz": {"HSE06": 1.82, "DD-PBE0": 1.76, "r²SCAN": 1.6, "PBEsol": 1.72, "PBEsol on the mesh": 1.69}, "principal_values_in_HSE06_MHz": [-89.1, -87.8, -83.0], "axis_of_b_in_HSE06": "0.66 0.38 -0.65", "quadrupole_coupling_eQVzz/h_MHz": {"HSE06": 13.9, "DD-PBE0": 12.6, "r²SCAN": 9.87, "PBEsol": 8.06, "PBEsol on the mesh": 8.64}, "η_in_HSE06": 0.07}, {"nucleus": "¹⁴N", "count": 1, "role": "the one with the most spin in HSE06", "place_Å": "-1.02 -0.59 -2.07", "neighbours": "3 Ga at 1.94 to 1.95 Å and 1 Cd at 2.26 Å", "spin_on_each_atom": {"HSE06": 0.578, "DD-PBE0": 0.512, "r²SCAN": 0.389, "PBEsol": 0.272, "PBEsol on the mesh": 0.303}, "spin_in_its_sphere_in_HSE06": {"s": 0.015, "p": 0.388}, "isotropic_a_MHz": {"HSE06": 21.1, "DD-PBE0": 17.6, "r²SCAN": 25.9, "PBEsol": 8.28, "PBEsol on the mesh": 9.24}, "core's_part_of_a_in_HSE06_MHz": -28.4, "axial_b_MHz": {"HSE06": 27.8, "DD-PBE0": 24.9, "r²SCAN": 19.1, "PBEsol": 12.9, "PBEsol on the mesh": 14.1}, "principal_values_in_HSE06_MHz": [76.7, -6.66, -6.63], "axis_of_b_in_HSE06": "0.82 0.48 0.31", "quadrupole_coupling_eQVzz/h_MHz": {"HSE06": 3.88, "DD-PBE0": 3.33, "r²SCAN": 2.15, "PBEsol": 1.23, "PBEsol on the mesh": 1.46}, "η_in_HSE06": 0.04}, {"nucleus": "⁶⁹Ga", "count": 2, "place_Å": "3.99 0.43 -1.35", "from_the_nearest_atom_with_the_most_spin_Å": 5.16, "neighbours": "4 N at 1.92 to 1.96 Å", "spin_on_each_atom": {"HSE06": 0.002, "DD-PBE0": 0.003, "r²SCAN": 0.002, "PBEsol": 0.003, "PBEsol on the mesh": 0.004}, "spin_in_its_sphere_in_HSE06": {"s": -0.001, "p": 0.002, "d": 0.003}, "isotropic_a_MHz": {"HSE06": -12.7, "DD-PBE0": -14.3, "r²SCAN": -19.5, "PBEsol": -11.2, "PBEsol on the mesh": -13.8}, "axial_b_MHz": {"HSE06": 2.16, "DD-PBE0": 2.46, "r²SCAN": 2.58, "PBEsol": 2.67, "PBEsol on the mesh": 2.63}, "principal_values_in_HSE06_MHz": [-15.5, -14.3, -8.4], "axis_of_b_in_HSE06": "0.76 0.55 0.36", "quadrupole_coupling_eQVzz/h_MHz": {"HSE06": -7.02, "DD-PBE0": -6.94, "r²SCAN": -7.11, "PBEsol": -7.28, "PBEsol on the mesh": -7.22}, "η_in_HSE06": 0.68}, {"nucleus": "⁶⁹Ga", "count": 1, "place_Å": "-4.00 -2.31 -1.34", "from_the_nearest_atom_with_the_most_spin_Å": 3.52, "neighbours": "4 N at 1.94 to 1.95 Å", "spin_on_each_atom": {"HSE06": -0.002, "DD-PBE0": -0.002, "r²SCAN": -0.002, "PBEsol": -0.001, "PBEsol on the mesh": -0.001}, "spin_in_its_sphere_in_HSE06": {"s": -0.001, "p": -0.002, "d": 0.001}, "isotropic_a_MHz": {"HSE06": -14.6, "DD-PBE0": -15.2, "r²SCAN": -18.7, "PBEsol": -14.2, "PBEsol on the mesh": -13.8}, "axial_b_MHz": {"HSE06": 0.4, "DD-PBE0": 0.41, "r²SCAN": 0.51, "PBEsol": 0.56, "PBEsol on the mesh": 0.46}, "principal_values_in_HSE06_MHz": [-15.0, -14.9, -13.8], "axis_of_b_in_HSE06": "0.86 0.50 -0.11", "quadrupole_coupling_eQVzz/h_MHz": {"HSE06": -1.94, "DD-PBE0": -1.74, "r²SCAN": -1.21, "PBEsol": -0.79, "PBEsol on the mesh": -1.09}, "η_in_HSE06": 0.63}, {"nucleus": "¹⁴N", "count": 2, "place_Å": "2.53 -0.58 -2.06", "from_the_nearest_atom_with_the_most_spin_Å": 3.55, "neighbours": "3 Ga at 1.90 to 1.92 Å and 1 Cd at 2.14 Å", "spin_on_each_atom": {"HSE06": 0.052, "DD-PBE0": 0.055, "r²SCAN": 0.056, "PBEsol": 0.051, "PBEsol on the mesh": 0.062}, "spin_in_its_sphere_in_HSE06": {"s": 0.001, "p": 0.038}, "isotropic_a_MHz": {"HSE06": 1.72, "DD-PBE0": 1.46, "r²SCAN": 3.13, "PBEsol": 1.2, "PBEsol on the mesh": 1.43}, "core's_part_of_a_in_HSE06_MHz": -2.86, "axial_b_MHz": {"HSE06": 2.9, "DD-PBE0": 3.03, "r²SCAN": 3.0, "PBEsol": 2.62, "PBEsol on the mesh": 2.65}, "principal_values_in_HSE06_MHz": [7.52, -1.2, -1.15], "axis_of_b_in_HSE06": "1.00 0.05 0.02", "quadrupole_coupling_eQVzz/h_MHz": {"HSE06": -0.7, "DD-PBE0": -0.73, "r²SCAN": -0.84, "PBEsol": -0.8, "PBEsol on the mesh": -0.64}, "η_in_HSE06": 0.64}], "agreement_between_methods": {"about": "Each is against HSE06. The overlap is 1 − Σ|s − s′|/Σ(|s| + |s′|) over all atoms, and is 1 where their spins are the same. The counts and the mean are over the shells above that have a principal value of 5 MHz or more in HSE06, and the mean is of the changes' sizes, in the principal value whose axis lies nearest to that of HSE06's largest.", "DD-PBE0": {"overlap_of_the_atoms'_spins": 0.94, "shells_with_the_same_sign_of_a": "7 of 7", "same_strongest_shell": true, "mean_change_in_the_largest_principal_value_percent": 8}, "r²SCAN": {"overlap_of_the_atoms'_spins": 0.8, "shells_with_the_same_sign_of_a": "7 of 7", "same_strongest_shell": true, "mean_change_in_the_largest_principal_value_percent": 26}, "PBEsol": {"overlap_of_the_atoms'_spins": 0.66, "shells_with_the_same_sign_of_a": "7 of 7", "same_strongest_shell": true, "mean_change_in_the_largest_principal_value_percent": 34}}, "host_crystal": {"space_group": "P6_3mc", "primitive_cell_Å": ["3.1839 0.0000 0.0000", "-1.5920 2.7574 0.0000", "0.0000 0.0000 5.1846"], "supercell_matrix": [[3, -1, 1], [-2, -3, 2], [1, -2, -2]], "nearest_image_Å": 12.6}, "run_times": ["a rough start in PBEsol or PBEsol+U, an HSE06 relaxation, and the couplings in HSE06 and then in the three other methods, and in PBEsol on a mesh, in VASP (156 atoms): 6,921 s on 32 vCPUs (AMD EPYC)."]}